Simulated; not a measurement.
{"formula": "La2CoNi", "space_group": "R3m", "property": "electric field gradients and quadrupole couplings", "method": {"name": "r²SCAN+rVV10", "program": "our DFT code", "known_error": "In our tests on 74 crystals, none a known magnet or with a U, 83 quadrupole couplings lay typically 10% from the measured ones, but small ones can be far off, and in four salts with nearly degenerate d orbitals Fe's Mössbauer splittings were mostly 1.6 to 3 times too large."}, "notes": ["The gradients are for atoms at rest. Vzz is the tensor's principal value of largest size. A coupling is the size of eQVzz/h, for the isotope's tabulated quadrupole moment Q (Stone, IAEA, INDC(NDS)-0833, 2021). A site's number counts its element's sites in the structure's order.", "The gradient at Ni is less sure than the known error says. In our repeats of gradients over 0.3 × 10²¹ V/m² that passed our other checks, our DFT code's and VASP's sizes differed by over a quarter at 17 of 48 sites of Ni and 12 of 44 of Ir, against 4% of all others.", "The gradients are those of the magnetic state, whose order, uneven filling of the orbitals or slight distortion can give a site a gradient or an asymmetry that the structure's symmetry forbids. Where it makes a site's atoms differ, the largest is given. An NQR line leaves out the hyperfine field of that order, which would split it.", "The remaining notes are on the crystal's structure and ground state.", "r²SCAN puts the magnetic metals Cr, Fe and Co too low in energy beside many of their compounds, so one that has been made can seem unstable, most of all where that element is among its competing phases.", "r²SCAN+rVV10 can give a metal moments that are too large, or that the real one lacks, and can choose the wrong order."], "caution": "Some of these results are doubtful; see the notes after them.", "structure": {"cell": {"a": 4.049, "c": 21.58}, "sites": [["La", "3a", 0, 0, 0], ["La", "3a", 0, 0, 0.1725], ["Co", "3a", 0, 0, 0.4197], ["Ni", "3a", 0, 0, 0.7524]], "relaxed_in": "r²SCAN+rVV10", "starting_structure": "a calculated one from the Alexandria database"}, "values": {"sites": {"La1": {"Vzz_1e21_V_per_m2": -0.47, "asymmetry": 0.0, "isotope": "139La", "quadrupole_coupling_size_MHz": 2.33, "highest_NQR_line_MHz": 0.499}, "La2": {"Vzz_1e21_V_per_m2": -1.05, "asymmetry": 0.0, "isotope": "139La", "quadrupole_coupling_size_MHz": 5.24, "highest_NQR_line_MHz": 1.12}, "Co": {"Vzz_1e21_V_per_m2": 0.42, "asymmetry": 0.0, "Vzz_axis": "along c", "isotope": "59Co", "quadrupole_coupling_size_MHz": 4.24, "highest_NQR_line_MHz": 0.909}, "Ni": {"Vzz_1e21_V_per_m2": 1.09, "asymmetry": 0.0, "isotope": "61Ni", "quadrupole_coupling_size_MHz": 4.27, "highest_NQR_line_MHz": 2.13}}}, "ground_state": {"method": "r²SCAN+rVV10", "program": "our DFT code", "energy_above_hull_meV_per_atom": 88, "magnetic_order": "antiferromagnetic"}, "notes_on_the_results": {"notes": ["By Löwdin's projections, Co's d orbitals hold 7.90 electrons, and dxy + dx²−y² − (dxz + dyz)/2 − dz² is −0.19, with z along the axis of Vzz. These counts move charge from anions to cations, so they compare only between sites with like neighbours, and to about 0.03 electron. A positive imbalance makes Vzz more positive, but uneven p orbitals, which aren't counted, often outweigh it.", "At La1, La2 and Ni, a coarser mesh of k-points may change the gradient by up to a quarter, or by 0.04 × 10²¹ V/m² where it is small."]}, "run_times": {"this_property": ["Our DFT code, r²SCAN+rVV10 single point with electric field gradients, 2 runs (8 atoms, spin-polarised): 6.5 min (1,024 k-points) and 9.0 min (2,000 k-points) on 16 vCPUs (Intel Xeon).", "Our DFT code, r²SCAN+rVV10 single point (8 atoms, 1,568 k-points, spin-polarised): 3.7 min on 16 vCPUs (Intel Xeon).", "Together these used 5.1 vCPU-hours."]}}